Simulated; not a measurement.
{"formula": "C9H27Si3Sn", "space_group": "R32", "property": "band gap under pressure", "method": {"name": "r²SCAN+rVV10, from cells of slightly less and more volume with the shape and atoms relaxed, at 0 K", "program": "dft", "known_error": "In our tests of r²SCAN on nine mostly stiff crystals without moments, the gap's dE/d ln V was on average 1.0 eV from the measured one and its dE/dP 7 meV per GPa, though a soft crystal's error per GPa can be many times that."}, "notes": ["Its molecules, chains or layers are only weakly bound to one another, so the modulus, and any slope per GPa, is rough.", "The slopes leave out spin–orbit coupling, which can change them.", "The remaining notes are on the crystal's structure and ground state.", "In a crystal of molecules, the gap in r²SCAN+rVV10 was typically 35 to 45% narrower than by G₀W₀ in our tests."], "caution": "Some of these results are doubtful; see the notes after them.", "values": {"gap_slope_with_pressure_meV_per_GPa": 6.3, "gap_slope_with_log_volume_eV": -0.03, "least_direct_gap_slope_with_log_volume_eV": -0.61, "hydrostatic_bulk_modulus_GPa": 5.3}, "structure": {"cell": {"a": 16.43, "c": 11.733}, "sites": [["Sn", "6c", 0, 0, 0.1195], ["Si", "18f", 0.0812, 0.1665, 0.2083], ["C", "18f", -0.003, 0.2159, 0.8053], ["C", "18f", 0.0562, 0.8997, 0.3645], ["C", "18f", 0.0841, 0.616, 0.81], ["H", "18f", -0.0164, 0.8446, 0.3794], ["H", "18f", 0.0374, 0.2901, 0.23], ["H", "18f", 0.0195, 0.5875, 0.8605], ["H", "18f", 0.0667, 0.9635, 0.4067], ["H", "18f", 0.0147, 0.238, 0.8939], ["H", "18f", -0.0256, 0.756, 0.1412], ["H", "18f", 0.0766, 0.8081, 0.0562], ["H", "18f", 0.0631, 0.2404, 0.7591], ["H", "18f", 0.1019, 0.8782, 0.4068]], "relaxed_in": "r²SCAN+rVV10", "starting_structure": "a measured one from the Crystallography Open Database"}, "ground_state": {"method": "r²SCAN+rVV10", "program": "dft", "energy_above_hull_meV_per_atom": 64, "band_gap_eV": 3.98, "band_gap_with_spin_orbit_eV": 3.94, "magnetic_order": "none"}, "notes_on_the_results": {"notes": ["With 2% less and more volume (steps of 0.02 in ln V), and the shape and atoms relaxed, the pressure changes by +0.12 and −0.09 GPa, which is a bulk modulus of 5.3 GPa. Each 1% of volume changes a by 0.41% and c by 0.18%.", "The r²SCAN+rVV10 gap changes by 0 meV when squeezed and by −1 meV when stretched, so dE/d ln V is −0.03 eV and dE/dP is 6.3 meV per GPa.", "The least direct gap changes by +13 meV when squeezed and by −12 meV when stretched, so its dE/d ln V is −0.61 eV and its dE/dP is 114.5 meV per GPa.", "Its elastic constants didn't settle whether the structure is mechanically stable, and these results are for it with its symmetry kept.", "A slope of under 1 eV in the volume is within the method's error, so even its sign is unsure.", "The remaining notes are on the crystal's structure and ground state.", "The crystal's relaxation moved far from the starting structure."]}, "run_times": {"this_property": ["r²SCAN+rVV10 relaxation in a fixed cell, 7 runs (80 atoms, 54 k-points): from 44 s to 2.1 min (both of those: 5 steps) on 16 vCPUs, summing to 8.1 min.", "r²SCAN+rVV10 single point with band energies, 3 runs (80 atoms, 3×3×3 k-mesh, bands at 26 k-points): 37 to 58 s each on 16 vCPUs, summing to 2.5 min.", "Together these used 2.8 vCPU-hours."]}}